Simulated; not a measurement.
{"material": "amorphous SiO₂/largely crystalline HfO₂ with an oxide layer of 50% Li and 50% Lu", "family": "dipole layers between amorphous silica and largely crystalline hafnia", "design": {"dopant": "Li", "codopant": "Lu", "share": 50}, "added_cations_1e14_per_cm2": {"Li": 3.63, "Lu": 3.63}, "method": "Learned potentials made this structure. NEP89 quenched the two films, and PET-MAD relaxed them, and then, with every mass set to 25 u, melted the middle of the stack at 5000 K, held it at 3200 K for 4.5 ps, cooled it to 1400 K in 9 ps and then to 100 K, and relaxed it. r²SCAN at 500 eV (PAW, Γ point, dipole correction) then relaxed it for up to 12 steps, towards 0.12 eV/Å. Atoms tagged 0 stayed where the potentials put them, and those tagged 2 moved as one body. The undoped stacks' and crystalline oxides' values were calculated beforehand in the DFT code, with the same PAW files. A threshold shift is the vacuum step of a blank, which is the same stack with a layer of HfO₂, less this stack's.", "check_against_measurements": "This method missed its check: for six elements, differences between mean shifts were 0.32 V off, where 0.25 was allowed and predicting no change gives 0.44. That supports a large change's direction, and not its size. The other quantities are unchecked. No measured shift was compared for Li. No measured shift was compared for Lu.", "limits": "There is no silicon channel, gate metal or fixed charge, and the layer was put at the interface by hand. The potentials have no explicit long-range electrostatics. PET-MAD's energies favour large dipoles more than r²SCAN's do, so it probably exaggerates differences between layers. The slab's free faces can set its gap. The melt's height is fixed by an assumed volume for each oxide, which the added thickness mostly repeats.", "note": "This is one small glass. Its step scatters from glass to glass by 0.6 to 1.2 V, depending on the layer, so only the mean of many is a prediction. A state's shares are as the DFT code divides it among the atoms, and another division would give other shares.", "zero_of_the_shifts": "The blank only adds HfO₂ to HfO₂, which should shift nothing, yet its vacuum step lies 0.26 ± 0.05 V from that of the stack with no layer, for an unknown cause. So the zero of these shifts is unsure by about that much, and those from the blank were mostly more negative than the measured ones.", "threshold_shift_of_all_cells_V": {"mean": -0.632, "standard_error": 0.084, "cells": 128, "mean_from_the_stack_with_no_layer": -0.367}, "r2SCAN": {"vacuum_step_hafnia_less_silica_eV": -0.921, "slab_gap_eV": 4.178, "highest_filled_state_shares": {"O": 0.95, "Si": 0.0, "Hf": 0.05, "Lu": 0.0, "Li": 0.0}, "lowest_empty_state_shares": {"O": 0.5, "Si": 0.01, "Hf": 0.48, "Lu": 0.01, "Li": 0.0}, "threshold_shift_V": -0.58, "largest_force_left_eV_per_angstrom": 0.212, "dopants": {"Li": {"effective_coordination_number": 3.1, "oxygen_bond_angstrom": 1.958, "share_of_its_oxygens_on_Si": 0.85, "share_of_its_oxygens_on_Hf": 0.15}, "Lu": {"effective_coordination_number": 4.75, "oxygen_bond_angstrom": 2.176, "share_of_its_oxygens_on_Si": 0.74, "share_of_its_oxygens_on_Hf": 0.37}}, "Si_O_Si_bridges": 40, "oxygens_on_one_Si": 16, "O_O_bonds": 0}, "structure_from_the_learned_potentials": {"cell_angstrom": [10.5, 10.5, 28.0], "elements": "O Si O O O O Si O O O Si O O O Si O O Si O Si O Si O O O Si O Si Si O Si Si O O O O Si O O O O O Si O O O O O Si Si Si Si O O O O O O O O Si O O Si Si Si O O Si O Si O O Hf O Hf Hf Hf Hf O Hf O Hf Hf O O Hf O Hf O Hf O Hf O O Hf O O O Hf O Hf O O O O O O O O O O Hf O O O O O O O O O O O Hf Hf Hf O Hf O O Hf O O O O Hf O Hf O Hf O O O Lu O O O O O Lu Li O O O Li Li Li Lu Lu", "tags": "0101000010011010010001010111010000100011110111101101010110111110100100111122112212211212121122221111122122211221212221111222122111121211122221211111111111111111", "positions_angstrom": [[2.121, 7.28, 5.103], [6.588, 8.62, 9.82], [10.264, 1.556, 7.838], [5.81, 3.45, 13.22], [2.691, 8.242, 7.592], [8.355, 8.876, 6.658], [4.831, 10.38, 5.987], [0.05, 10.174, 5.877], [6.527, 1.015, 11.214], [6.27, 8.581, 8.225], [0.687, 0.964, 6.614], [4.078, 8.719, 14.357], [1.219, 2.805, 9.997], [10.127, 7.461, 5.474], [2.973, 1.189, 11.288], [0.096, 8.623, 7.89], [5.405, 4.219, 6.253], [5.294, 6.114, 9.98], [1.073, 3.748, 7.443], [0.381, 2.865, 8.597], [3.674, 9.359, 5.408], [1.423, 3.952, 14.135], [3.021, 3.514, 5.58], [3.416, 2.792, 11.273], [0.8, 4.905, 5.119], [5.187, 8.262, 15.443], [5.674, 9.373, 16.508], [5.581, 4.993, 12.826], [0.868, 6.426, 5.687], [5.236, 5.049, 11.211], [1.425, 3.586, 5.867], [3.498, 0.993, 8.209], [4.831, 1.484, 5.512], [4.603, 10.494, 7.579], [7.927, 9.485, 10.234], [6.742, 6.724, 6.496], [9.913, 8.779, 6.428], [4.023, 2.496, 7.811], [3.26, 0.7, 9.763], [1.34, 3.99, 12.445], [8.85, 0.304, 12.47], [8.154, 5.754, 15.268], [6.857, 8.356, 6.739], [3.999, 7.066, 10.223], [2.096, 7.011, 12.246], [9.548, 3.706, 8.981], [6.655, 7.024, 10.216], [1.055, 6.288, 7.305], [2.496, 6.709, 10.738], [7.704, 6.767, 14.116], [1.317, 7.613, 8.195], [8.052, 0.409, 11.037], [0.813, 2.128, 5.464], [8.906, 1.555, 10.278], [2.126, 0.716, 7.357], [4.076, 0.467, 12.25], [2.404, 5.125, 10.328], [6.137, 9.443, 5.743], [7.111, 3.726, 10.072], [1.412, 7.438, 9.777], [5.552, 10.377, 11.935], [9.205, 3.705, 11.606], [4.438, 5.572, 13.753], [5.452, 5.758, 6.866], [8.58, 3.223, 10.184], [3.242, 7.932, 6.075], [4.287, 6.706, 6.259], [5.427, 9.262, 10.758], [4.372, 2.923, 6.268], [5.309, 5.519, 8.473], [2.12, 3.744, 11.028], [8.815, 7.794, 13.555], [4.479, 4.397, 19.24], [7.839, 5.372, 17.192], [2.553, 3.259, 20.876], [4.303, 4.674, 21.362], [4.421, 0.323, 17.235], [9.448, 3.071, 18.854], [4.303, 9.921, 21.375], [6.057, 5.786, 21.082], [4.727, 5.942, 17.802], [9.552, 3.256, 20.88], [0.803, 4.671, 21.362], [2.685, 8.59, 18.814], [2.722, 9.6, 16.993], [2.553, 0.534, 21.079], [9.631, 8.282, 18.749], [4.302, 8.547, 22.847], [10.46, 1.902, 16.067], [7.799, 3.298, 22.835], [8.057, 0.383, 17.655], [6.567, 6.67, 17.804], [9.554, 2.005, 22.464], [2.552, 8.507, 20.892], [4.3, 3.302, 22.833], [0.804, 9.919, 21.375], [4.272, 1.215, 15.48], [9.572, 3.943, 16.991], [1.461, 2.68, 17.217], [0.754, 5.432, 17.158], [6.984, 5.887, 12.922], [7.805, 4.671, 21.365], [0.803, 6.105, 22.893], [9.459, 6.395, 17.953], [4.304, 0.862, 22.892], [6.05, 3.261, 20.878], [6.051, 8.509, 20.892], [7.787, 4.35, 19.088], [8.062, 9.51, 19.124], [0.804, 0.861, 22.894], [0.806, 3.3, 22.833], [1.097, 8.091, 14.633], [2.553, 7.252, 22.471], [8.579, 0.89, 15.673], [7.809, 6.105, 22.895], [9.553, 0.528, 21.084], [6.055, 0.534, 21.081], [6.252, 1.257, 17.434], [9.868, 1.306, 17.958], [4.093, 2.068, 18.379], [0.73, 4.391, 19.149], [9.554, 5.784, 21.077], [9.551, 8.505, 20.89], [4.303, 6.106, 22.891], [6.026, 2.889, 18.719], [7.802, 9.919, 21.377], [6.054, 2.009, 22.462], [1.225, 7.399, 17.524], [2.632, 3.413, 18.658], [9.469, 9.179, 16.924], [4.113, 9.93, 19.187], [2.554, 2.01, 22.461], [4.376, 6.975, 16.084], [2.552, 5.786, 21.077], [0.106, 2.97, 14.314], [0.765, 9.385, 19.225], [0.92, 9.147, 16.18], [7.804, 0.86, 22.897], [9.555, 7.252, 22.471], [0.803, 8.547, 22.847], [6.055, 7.254, 22.473], [3.867, 7.091, 19.035], [7.798, 8.546, 22.849], [5.968, 4.092, 16.979], [2.874, 6.944, 14.243], [0.856, 0.394, 15.272], [1.162, 5.302, 15.046], [2.819, 3.35, 14.519], [6.285, 10.011, 13.281], [1.542, 0.989, 11.928], [10.266, 2.029, 12.361], [5.744, 2.977, 11.085], [7.807, 1.876, 19.127], [2.75, 5.009, 17.41], [6.637, 7.831, 14.78], [3.559, 0.053, 14.183], [0.199, 7.653, 13.076], [7.842, 5.21, 11.33], [4.777, 3.157, 15.06], [8.054, 9.766, 14.253]]}, "structure_after_r2SCAN": {"cell_angstrom": [10.5, 10.5, 28.0], "elements": "O Si O O O O Si O O O Si O O O Si O O Si O Si O Si O O O Si O Si Si O Si Si O O O O Si O O O O O Si O O O O O Si Si Si Si O O O O O O O O Si O O Si Si Si O O Si O Si O O Hf O Hf Hf Hf Hf O Hf O Hf Hf O O Hf O Hf O Hf O Hf O O Hf O O O Hf O Hf O O O O O O O O O O Hf O O O O O O O O O O O Hf Hf Hf O Hf O O Hf O O O O Hf O Hf O Hf O O O Lu O O O O O Lu Li O O O Li Li Li Lu Lu", "tags": "0101000010011010010001010111010000100011110111101101010110111110100100111122112212211212121122221111122122211221212221111222122111121211122221211111111111111111", "positions_angstrom": [[2.121, 7.28, 5.103], [6.587, 8.519, 9.808], [10.264, 1.556, 7.838], [5.74, 3.215, 13.151], [2.691, 8.242, 7.592], [8.355, 8.876, 6.658], [4.831, 10.38, 5.987], [0.05, 10.174, 5.877], [6.581, 0.876, 11.212], [6.27, 8.581, 8.225], [0.687, 0.964, 6.614], [4.011, 8.43, 14.252], [1.21, 2.681, 9.998], [10.127, 7.461, 5.474], [3.046, 1.069, 11.291], [0.096, 8.623, 7.89], [5.405, 4.219, 6.253], [5.28, 6.023, 10.004], [1.073, 3.748, 7.443], [0.381, 2.865, 8.597], [3.674, 9.359, 5.408], [1.322, 3.684, 14.14], [3.021, 3.514, 5.58], [3.414, 2.684, 11.293], [0.8, 4.905, 5.119], [5.054, 7.976, 15.405], [5.43, 9.092, 16.522], [5.521, 4.773, 12.793], [0.868, 6.426, 5.687], [5.22, 4.896, 11.168], [1.425, 3.586, 5.867], [3.498, 0.993, 8.209], [4.831, 1.484, 5.512], [4.603, 10.494, 7.579], [7.951, 9.352, 10.175], [6.742, 6.724, 6.496], [9.913, 8.779, 6.428], [4.023, 2.496, 7.811], [3.314, 0.641, 9.753], [1.323, 3.796, 12.454], [8.926, 0.118, 12.358], [8.032, 5.465, 15.273], [6.857, 8.356, 6.739], [3.969, 6.954, 10.252], [2.005, 6.813, 12.205], [9.561, 3.692, 9.018], [6.642, 6.934, 10.22], [1.055, 6.288, 7.305], [2.46, 6.574, 10.709], [7.605, 6.519, 14.142], [1.317, 7.613, 8.195], [8.09, 0.272, 10.965], [0.813, 2.128, 5.464], [8.914, 1.437, 10.199], [2.126, 0.716, 7.357], [4.167, 0.369, 12.249], [2.358, 4.991, 10.3], [6.137, 9.443, 5.743], [7.12, 3.606, 10.068], [1.405, 7.361, 9.763], [5.625, 10.226, 11.941], [9.207, 3.532, 11.622], [4.37, 5.378, 13.676], [5.452, 5.758, 6.866], [8.591, 3.109, 10.183], [3.242, 7.932, 6.075], [4.287, 6.706, 6.259], [5.426, 9.163, 10.731], [4.372, 2.923, 6.268], [5.309, 5.519, 8.473], [2.11, 3.618, 11.036], [8.746, 7.508, 13.584], [4.043, 3.971, 19.063], [7.441, 4.984, 17.117], [2.098, 2.758, 20.704], [3.849, 4.172, 21.19], [3.974, -0.032, 17.082], [8.997, 2.573, 18.7], [3.848, 9.42, 21.203], [5.603, 5.284, 20.909], [4.315, 5.552, 17.671], [9.097, 2.754, 20.708], [0.348, 4.17, 21.19], [2.223, 8.204, 18.644], [2.227, 9.318, 16.827], [2.098, 0.032, 20.907], [9.156, 7.913, 18.558], [3.847, 8.046, 22.675], [9.974, 1.547, 15.92], [7.344, 2.797, 22.662], [7.492, -0.03, 17.453], [6.165, 6.248, 17.768], [9.099, 1.504, 22.291], [2.098, 8.006, 20.72], [3.845, 2.8, 22.66], [0.35, 9.418, 21.203], [3.811, 0.812, 15.311], [9.182, 3.484, 16.838], [1.078, 2.079, 17.069], [0.317, 5.085, 17.018], [6.932, 5.648, 12.916], [7.35, 4.17, 21.193], [0.348, 5.604, 22.72], [9.043, 5.964, 17.939], [3.849, 0.361, 22.72], [5.596, 2.76, 20.706], [5.596, 8.008, 20.72], [7.36, 3.876, 18.933], [7.6, 9.106, 18.959], [0.349, 0.36, 22.721], [0.351, 2.799, 22.66], [0.965, 7.761, 14.522], [2.099, 6.751, 22.299], [8.036, 0.754, 15.584], [7.354, 5.604, 22.723], [9.098, 0.027, 20.912], [5.601, 0.032, 20.909], [5.771, 1.032, 17.15], [9.39, 0.836, 17.778], [3.665, 1.623, 18.288], [0.28, 3.879, 18.976], [9.1, 5.282, 20.905], [9.097, 8.004, 20.718], [3.848, 5.605, 22.719], [5.582, 2.497, 18.562], [7.347, 9.418, 21.205], [5.599, 1.508, 22.29], [0.741, 7.057, 17.33], [2.17, 2.966, 18.476], [8.957, 8.765, 16.689], [3.679, 9.479, 19.002], [2.099, 1.509, 22.289], [4.132, 6.733, 16.023], [2.097, 5.284, 20.904], [0.114, 2.574, 14.247], [0.304, 8.978, 19.064], [0.49, 8.77, 16.007], [7.349, 0.359, 22.725], [9.1, 6.75, 22.299], [0.349, 8.046, 22.675], [5.6, 6.753, 22.3], [3.355, 6.666, 18.842], [7.344, 8.044, 22.676], [5.583, 3.757, 16.813], [2.775, 6.672, 14.188], [-0.101, -0.146, 14.928], [0.834, 4.997, 14.98], [2.769, 3.272, 14.588], [6.373, 9.769, 13.242], [1.632, 0.769, 11.924], [10.325, 1.805, 12.23], [5.812, 2.799, 11.092], [7.318, 1.401, 18.952], [2.264, 4.612, 17.306], [6.508, 7.522, 14.824], [3.425, -0.341, 13.944], [0.093, 7.274, 12.986], [7.848, 5.084, 11.351], [4.692, 2.677, 14.973], [8.23, 9.589, 14.19]]}, "run_times": ["melt and quench of 2 cells with the learned potential PET-MAD, 64 runs (160 atoms): 1,886 to 5,383 s each on 4 vCPUs (AMD EPYC, Intel Xeon).", "r²SCAN relaxation, 128 runs (160 atoms): 102 to 1,441 s each on 16 vCPUs (AMD EPYC, Intel Xeon).", "HSE06 single point, 4 runs (160 atoms): 375 to 519 s each on 16 vCPUs (AMD EPYC)."]}